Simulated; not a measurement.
{"formula": "Mg4ScS5", "space_group": "I4/mmm", "property": "Bader charges", "method": {"name": "r²SCAN, with Bader's analysis of the density", "program": "our DFT code", "known_error": "In our tests on over 100 crystals, our DFT code's and VASP's mean charges of an element differed by 0.01 e in the median, and by about 0.3 e at most, in perchlorates, where our DFT code's match a calculation with all the electrons."}, "notes": ["Sites are numbered by element in the order of the structure's list, and are given only where an element's atoms differ by 0.05 e or more.", "A Bader charge is not an oxidation state: in a salt it's usually smaller, and in an alloy it also counts how the atoms share the space.", "Our own script averages the atoms' charges, and gives any maximum of the density on a bond between two like atoms of a non-metal or metalloid to those atoms.", "Electrons between the atoms, as in an electride, count as an atom's unless the density has a maximum there."], "structure": {"cell": {"a": 3.668, "c": 26.256}, "sites": [["Mg", "4e", 0, 0, 0.2006], ["Mg", "4e", 0, 0, 0.3993], ["Sc", "2a", 0, 0, 0], ["S", "2b", 0, 0, 0.5], ["S", "4e", 0, 0, 0.1013], ["S", "4e", 0, 0, 0.2998]], "relaxed_in": "r²SCAN", "starting_structure": "a calculated one from the Alexandria database"}, "values": {"mean_charges_e": {"Mg": 1.71, "Sc": 1.64, "S": -1.7}, "charges_of_unlike_sites_e": {"S1": -1.66, "S2": -1.69, "S3": -1.71}, "mean_basin_volumes_Å3": {"Mg": 5.6, "Sc": 10.9, "S": 28.6}}, "ground_state": {"method": "r²SCAN", "program": "our DFT code", "energy_above_hull_meV_per_atom": 41, "magnetic_order": "none"}, "run_times": {"this_property": ["Our DFT code, r²SCAN single point with Bader charges (10 atoms, 484 k-points): 17 s on 4 vCPUs (AMD EPYC)."]}}